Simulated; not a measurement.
{"formula": "AgAu2F12", "space_group": "P-1", "property": "band gap and magnetic moments under pressure", "method": {"name": "r²SCAN+rVV10, from cells of slightly less and more volume with the shape and atoms relaxed, at 0 K", "program": "dft", "known_error": "In our tests of r²SCAN on nine mostly stiff crystals without moments, the gap's dE/d ln V was on average 1.0 eV from the measured one and its dE/dP 7 meV per GPa, though a soft crystal's error per GPa can be many times that, and those tests say nothing of a magnet's slopes."}, "notes": ["Its molecules, chains or layers are only weakly bound to one another, so the modulus, and any slope per GPa, is rough.", "The slopes leave out spin–orbit coupling, which can change them.", "The remaining notes are on the crystal's structure and ground state.", "Without a U, the gap in r²SCAN+rVV10 of a compound with moments on an open d shell can be several times too narrow.", "r²SCAN+rVV10 can choose the wrong magnetic order, or give one to a crystal that really has none."], "caution": "Some of these results are doubtful; see the notes after them.", "structure": {"cell": {"a": 5.028, "b": 5.385, "c": 8.363, "alpha": 75.94, "beta": 90.12, "gamma": 68.28}, "sites": [["Ag", "1a", 0, 0, 0], ["Au", "2i", 0.2489, 0.5201, 0.742], ["F", "2i", 0.1484, 0.2532, 0.2817], ["F", "2i", 0.1872, 0.2826, 0.6279], ["F", "2i", 0.2078, 0.2806, 0.9515], ["F", "2i", 0.2981, 0.7523, 0.5477], ["F", "2i", 0.317, 0.755, 0.8698], ["F", "2i", 0.3465, 0.7084, 0.2247]], "relaxed_in": "r²SCAN+rVV10", "starting_structure": "a guess, made by putting other elements into another crystal's structure, and relaxing or resizing it with learned potentials"}, "values": {"gap_slope_with_pressure_meV_per_GPa": -12.1, "gap_slope_with_log_volume_eV": 0.29, "least_direct_gap_slope_with_log_volume_eV": 0.29, "log_moment_slope_with_log_volume": 0.03, "hydrostatic_bulk_modulus_GPa": 24.3}, "ground_state": {"method": "r²SCAN+rVV10", "program": "dft", "energy_above_hull_meV_per_atom": 0, "band_gap_eV": 0.71, "band_gap_with_spin_orbit_eV": 0.7, "magnetic_order": "antiferromagnetic", "kind_of_order_is_decided_in_this_method": false}, "notes_on_the_results": {"notes": ["With 2% less and more volume (steps of 0.02 in ln V), and the shape and atoms relaxed, in the same magnetic order, the pressure changes by +0.53 and −0.45 GPa, which is a bulk modulus of 24.3 GPa. Each 1% of volume changes a by 0.52%, b by 0.32% and c by 0.25%, and the angles too.", "The r²SCAN+rVV10 gap changes by −5 meV when squeezed and by +6 meV when stretched, so dE/d ln V is 0.29 eV and dE/dP is −12.1 meV per GPa.", "The gap stays direct, so the least direct gap has nearly the same slope.", "The integral of the spin density's size, which is 0.08 μB per atom, changes by −0.06% when squeezed and by +0.05% when stretched, so d ln m/d ln V is 0.03.", "A slope of under 1 eV in the volume is within the method's error, so even its sign is unsure.", "The remaining notes are on the crystal's structure and ground state.", "The magnetic order is undecided, since the lowest states are too close to rank with confidence.", "The gap depends on the order: in r²SCAN+rVV10 and on the same k-points, another state, with a net moment of 1.0 μB per formula unit, has a gap that is 0.06 eV narrower."]}, "run_times": {"this_property": ["r²SCAN+rVV10 relaxation in a fixed cell, 11 runs (30 atoms, 112 k-points, spin-polarised): from 52 s (1 step) to 3.1 min (6 steps) on 16 vCPUs (AMD EPYC), summing to 25 min.", "r²SCAN+rVV10 single point with band energies, 3 runs (30 atoms, 112 k-points, spin-polarised): from 41 s (bands at 43 k-points) to 66 s (bands at 70 k-points) on 16 vCPUs (AMD EPYC), summing to 2.5 min.", "Together these used 7.4 vCPU-hours."]}}